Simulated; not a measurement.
{"molecule": "Si(NMe2)3(NEtMe)", "what": "The cross section and rate for the ionisation of tris(dimethylamino)(ethylmethylamino)silane by electrons, with its polarisability, in the gas", "formula": "C9H26N4Si", "ligands": {"NMe2": "dimethylamido", "NEtMe": "ethylmethylamido"}, "about": "Each species is calculated as one molecule in vacuum, in its lowest form found. Molecules are chosen to fill series, and some have never been made.", "series": ["The ions of Si(NEtMe)X3, in the gas", "The ions of Si(NMe2)3X, in the gas"], "method": {"structure": "The lowest form found of the neutral, a singlet, from starts that the learned potential OrbMol-v2 proposed. It was relaxed in ωB97X-D3(BJ), in PySCF.", "cross_section": "The binary-encounter-Bethe (BEB) model of Kim and Rudd (Phys. Rev. A 50, 3954), a formula with no fitted constant, on the binding and kinetic energies of Hartree–Fock orbitals from PySCF 2.15.1. Those are in def2-TZVP. The level with the largest share (97%) of the orbital that ωB97X-D3(BJ)'s ion lacks is moved to ωB97M-V's vertical ionisation energy, as is any that lies above that, and the others keep Hartree–Fock's energies, which are often too deep. The rates depend strongly on those levels, so they're rougher than the peak. It's the total over all the ions that a collision gives, but leaves out excitation followed by autoionisation. Orbitals of like energies are listed together. Atoms beyond Ne have that basis uncontracted, and SBKJC core potentials, after Huo and Kim (Chem. Phys. Lett. 319, 576). Ionisation from those cores is left out.", "on_G₀W₀'s_levels": "The same sum, on ωB97X-D3(BJ)'s orbitals in that basis, with their binding energies from PySCF's G₀W₀ (density-fitted, by analytic continuation), and with no level moved. Each estimates a band of the photoelectron spectrum, without spin–orbit coupling, though beyond about 20 eV a real band often breaks up into satellites. Levels that DFT puts deeper than 40 eV only keep DFT's energies, and are marked so. A level's make-up is Löwdin's, in the free atoms' orbitals.", "dipole_and_polarisability": "ωB97M-V without its VV10 term, in PySCF, with all electrons in x2c-TZVPPall and diffuse functions. The polarisability is the electronic part alone, from the dipole in small static fields."}, "checks_against_measurements": ["On 13 measured peak cross sections of main-group molecules (etchants, CO2 and halides of Si, Ga, Ge and Sn), BEB on Hartree–Fock's levels is off by a mean of 1.54 Å² (20.6%), and it misses the limits that were set beforehand (20% in values, 50% in their differences, and 85% of those with the right sign). Its mean signed error is -9.8%, and its largest is 3.71 Å². Its differences between related molecules are 38% off, and 10 of the 11 that are clearly not zero have the right sign. On those 13, BEB on G₀W₀'s levels is off by 22.7%, and misses the limits too. On 7 more (alcohols, oxides of nitrogen and C2H2), which are too few to judge, the two are off by 12.5% and 20.6%, or 16.1% and 19.5% with a rough value for SiMe4.", "The rates, and the cross sections away from the peak, aren't checked.", "On 240 measured photoelectron bands up to 20 eV, of 50 small closed-shell molecules with no metal (matched in order), G₀W₀ is off by a mean of 0.24 eV (1.6%) and at most 1.0 eV, which passes the limit of 3% that was set beforehand. On 58 measured first bands of closed shells, many with heavy atoms, G₀W₀ is off by a mean of 0.15 eV (1.3%) and at most 0.5 eV, which passes the limit of 3% that was set beforehand. Radicals' aren't checked.", "On 16 measured polarisabilities (of hydrides, halides, three metallocenes and OsO4), ωB97M-V is off by a mean of 0.31 Å³ (3.6%), which passes the limit of 6% that was set beforehand, as do its trends. It had no case like this one, so this counts as unchecked."], "vertical_ionisation_energy_eV": {"ωB97M-V": 7.76, "PBE0-D3(BJ)": 7.21, "r²SCAN-D4": 6.85, "B2GP-PLYP-D3(BJ)": 7.38}, "Hartree–Fock_orbitals_[binding_eV,kinetic_eV,electrons]": [[9.1, 43.6, 2, "moved to the ionisation energy"], [9.5, 42.4, 4], [9.7, 40.7, 2], [12.6, 34.2, 2], [13.1, 36.4, 6], [13.6, 33.4, 6], [13.8, 31.2, 2], [14.4, 28.8, 6], [14.6, 27.6, 4], [15.2, 30.8, 2], [15.9, 33.4, 6], [16.3, 29.7, 6], [16.7, 28.4, 4], [17.6, 27.7, 4], [17.8, 27.3, 2], [18.9, 31.3, 2], [21.7, 36.7, 2], [22.5, 38.8, 4], [23.6, 34.4, 2], [24.5, 35.6, 2], [25.6, 36.8, 6], [27.1, 36.8, 2], [32.0, 47.0, 6], [32.9, 43.0, 2], [305.8, 436.0, 18], [422.2, 601.8, 8]], "BEB_cross_section_Å²": {"8 eV": 0.0455, "10 eV": 0.619, "12 eV": 1.77, "15 eV": 4.3, "20 eV": 11.7, "30 eV": 23.4, "50 eV": 33.5, "70 eV": 35.9, "100 eV": 35.2, "200 eV": 28.1, "500 eV": 16.5, "1000 eV": 10.0}, "its_peak": {"eV": 76, "Å²": 36.0}, "BEB_rate_coefficient_for_Maxwellian_electrons_m³_per_s": {"kT = 2 eV": {"value": 1e-15, "with_the_methods'_highest_and_lowest_ionisation_energies": [1e-15, 1.4e-15]}, "kT = 3 eV": {"value": 7e-15, "with_the_methods'_highest_and_lowest_ionisation_energies": [7e-15, 8.4e-15]}, "kT = 5 eV": {"value": 4.4e-14, "with_the_methods'_highest_and_lowest_ionisation_energies": [4.4e-14, 4.8e-14]}, "kT = 10 eV": {"value": 2.3e-13, "with_the_methods'_highest_and_lowest_ionisation_energies": [2.3e-13, 2.4e-13]}}, "on_G₀W₀'s_levels": {"G₀W₀_levels_[binding_eV,kinetic_eV,electrons,make-up]": [[8.0, 44.7, 2, "75% N 2p"], [8.4, 43.4, 4, "69% N 2p"], [8.6, 41.5, 2, "72% N 2p"], [11.7, 35.2, 2, "38% C 2p, 35% H 1s"], [12.0, 38.5, 2, "36% N 2p, 31% C 2p"], [12.2, 36.7, 4, "38% C 2p, 28% H 1s"], [12.8, 33.3, 8, "54% C 2p, 34% H 1s"], [13.5, 29.4, 6, "58% C 2p, 34% H 1s"], [13.7, 28.3, 4, "60% C 2p, 36% H 1s"], [14.1, 31.1, 2, "49% C 2p, 25% H 1s"], [14.7, 33.8, 6, "51% C 2p, 25% N 2p"], [15.0, 30.0, 6, "52% C 2p, 24% H 1s"], [15.4, 29.8, 4, "51% C 2p, 22% H 1s"], [16.2, 27.8, 6, "44% C 2p, 26% N 2p"], [17.2, 32.3, 2, "35% C 2p, 28% N 2p"], [19.4, 37.8, 2, "30% H 1s, 24% C 2s"], [20.0, 40.0, 4, "31% H 1s, 24% C 2s"], [20.9, 34.9, 2, "27% C 2s, 25% H 1s"], [21.6, 36.0, 2, "34% C 2s, 28% H 1s"], [22.6, 38.0, 6, "47% C 2s, 31% H 1s"], [23.7, 37.8, 2, "53% C 2s, 27% H 1s"], [27.2, 47.7, 6, "43% N 2s, 25% C 2s"], [27.9, 43.1, 2, "45% N 2s, 22% C 2s"], [279.8, 435.5, 18, "99% C 1s", "DFT's"], [391.2, 601.3, 8, "100% N 1s", "DFT's"]], "BEB_cross_section_Å²": {"8 eV": 0.00715, "10 eV": 1.14, "12 eV": 2.49, "15 eV": 6.28, "20 eV": 15.3, "30 eV": 28.5, "50 eV": 39.2, "70 eV": 41.3, "100 eV": 40.0, "200 eV": 31.5, "500 eV": 18.3, "1000 eV": 11.1}, "its_peak": {"eV": 72, "Å²": 41.3}, "BEB_rate_coefficient_for_Maxwellian_electrons_m³_per_s": {"kT = 2 eV": 1.5e-15, "kT = 3 eV": 9.9e-15, "kT = 5 eV": 5.8e-14, "kT = 10 eV": 2.9e-13}, "agreement": "Its first level, at 7.96 eV, is 3% above ωB97M-V's vertical ionisation energy. Its peak is 15% above that on Hartree–Fock's levels, and its rate at kT = 3 eV is 41% above theirs."}, "in_ωB97M-V": {"dipole_moment_D": 0.09, "mean_polarisability_Å³": 25.2}, "atoms_in_ωB97X-D3(BJ)_Å": "Si 0.000 0.000 0.000; C 1.288 -2.292 0.881; N 0.345 -1.686 -0.033; C -0.488 -2.651 -0.719; H 1.928 -3.028 0.358; H 1.946 -1.528 1.316; H 0.785 -2.825 1.714; H -1.216 -2.138 -1.363; H -1.051 -3.293 -0.013; H 0.119 -3.323 -1.357; C -1.361 1.473 -1.918; N -0.470 0.374 -1.614; C 0.196 -0.161 -2.782; H -0.821 2.348 -2.333; H -1.893 1.799 -1.015; H -2.122 1.171 -2.663; H 0.899 -0.954 -2.491; H 0.764 0.618 -3.329; H -0.532 -0.594 -3.496; C 2.371 1.376 -0.429; N 1.358 0.930 0.503; C 1.746 1.086 1.889; H 2.000 1.309 -1.460; H 3.300 0.776 -0.359; H 2.645 2.432 -0.239; H 2.693 0.557 2.117; H 0.965 0.686 2.551; H 1.900 2.153 2.145; C -3.500 -0.532 0.565; C -2.268 -0.599 1.470; N -1.233 0.370 1.142; C -1.493 1.713 1.619; H -4.257 -1.273 0.868; H -3.219 -0.732 -0.482; H -3.972 0.463 0.600; H -1.831 -1.608 1.416; H -2.571 -0.452 2.524; H -1.544 1.742 2.725; H -2.446 2.128 1.238; H -0.687 2.389 1.300", "run_times": ["ωB97X-D3(BJ) relaxations of a neutral species, with its vibrations, and its single points in four functionals and with spin–orbit coupling, and its ions at that structure, its Hartree–Fock orbitals and its dipole in small fields, in PySCF (40 atoms): 3,613 s on 16 vCPUs (Intel Xeon).", "ωB97X-D3(BJ) single points of a neutral and its cation, with the neutral's Hartree–Fock orbitals and G0W0 levels, in PySCF (40 atoms): 664 s on 32 vCPUs (AMD EPYC)."]}